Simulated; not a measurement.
{"formula": "Al2SiO5", "space_group": "Pnnm", "property": "surface energy and band edges", "of": {"face": "(0 1 0)", "termination": "AlO2 (out of AlO4), with half a plane of Si at 0.92 Å, 2 O (out of AlO4) at 1.80 Å and O at 2.09 Å beneath it as cut"}, "method": {"name": "r²SCAN on a slab, with HSE06 for the band edges that are marked so", "program": "dft", "known_error": "In our tests on ten faces, ionisation energies were on average 0.4 eV off in HSE06 and 0.8 in r²SCAN, and up to 1.1 and 1.7 too low (MgO), and seven faces' affinities 0.3 and 0.4 eV off on average, and up to 0.9 and 1.2; the surface energy is untested."}, "notes": ["The band edges are the crystal's own, and leave out the face's states in the gap.", "The cut isn't flat, but goes round some atoms.", "The cut breaks 18.5 Al–O (1.84 to 2.08 Å) bonds per nm², for the two new faces together.", "The slab is bare and stoichiometric. A learned potential (PET-OMat) chose its cut and starting positions, from which r²SCAN relaxed it, with its middle held. A reconstruction may have been missed.", "The remaining notes are on the crystal's structure and ground state.", "The gap in r²SCAN is typically 20 to 30% too narrow, by our tests."], "structure": {"cell": {"a": 7.791, "b": 7.897, "c": 5.558}, "sites": [["Al", "4e", 0, 0, 0.2418], ["Al", "4g", 0.1297, 0.3612, 0], ["Si", "4g", 0.2462, 0.7484, 0], ["O", "4g", 0.0773, 0.1371, 0], ["O", "4g", 0.1029, 0.5999, 0], ["O", "4g", 0.4247, 0.6376, 0], ["O", "8h", 0.2298, 0.8666, 0.2396]], "relaxed_in": "r²SCAN", "starting_structure": "a measured one from the Crystallography Open Database", "slab": {"atoms": 96, "thickness_A": 23.7, "surface_cell": {"a": 5.56, "b": 7.79, "gamma": 90.0}}}, "values": {"surface_energy_J_per_m2": 1.44, "ionisation_energy_eV": 7.37, "electron_affinity_eV": 1.7, "ionisation_energy_hse06_eV": 8.21, "electron_affinity_hse06_eV": 1.39, "gap_at_face_eV": 4.87, "filled_surface_states_above_valence_top_eV": 0.29, "empty_surface_states_below_conduction_bottom_eV": 0.51, "tensile_surface_stress_averaged_over_directions_N_per_m": -0.7, "outer_atoms_move_out_from_slab_middle_A": {"Al": -0.41, "O": 0.1}}, "ground_state": {"method": "r²SCAN", "program": "dft", "energy_above_hull_meV_per_atom": 0, "magnetic_order": "none"}, "run_times": {"this_property": ["The learned potential PET-OMat, first guess at the structure, which DFT may not use (32 atoms): 13 s on 4 vCPUs (AMD EPYC).", "The learned potential PET-OMat, screening and relaxations of candidate slabs, 3 runs (at most 128 atoms): from 3.0 min (1 face) to 12 min (12 faces) on 16 vCPUs (AMD EPYC), summing to 19 min.", "r²SCAN relaxation in a fixed cell, 6 runs (cell with vacuum): from 19 s (64 atoms, 9 k-points, 6 steps) to 66 s (160 atoms, 6 k-points, 5 steps) on 16 vCPUs (AMD EPYC), summing to 3.6 min.", "r²SCAN single point, 8 runs (cell with vacuum): from 14 s (64 atoms, 6 k-points) to 54 s (160 atoms, 9 k-points) on 16 vCPUs, summing to 3.9 min.", "r²SCAN single point, 4 runs: from 9 s (32 atoms, 54 k-points) to 31 s (64 atoms, 6 k-points, cell with vacuum) on 4 vCPUs (AMD EPYC), summing to 61 s.", "r²SCAN single point with band energies, 3 runs (cell with vacuum): from 56 s (96 atoms, 8 k-points, bands at 18 k-points) to 1.8 min (160 atoms, 9 k-points, bands at 14 k-points) on 16 vCPUs, summing to 4.3 min.", "r²SCAN single point with band energies, 2 runs (32 atoms, bands at 1 k-point): 8 s (16 k-points) and 9 s (36 k-points) on 4 vCPUs (AMD EPYC).", "HSE06 single point (32 atoms, 16 k-points): 16 s on 16 vCPUs (AMD EPYC).", "HSE06 single point, 3 runs (cell with vacuum): from 10 min (64 atoms, 6 k-points) to 79 min (96 atoms, 4 k-points) on 16 vCPUs (AMD EPYC), summing to 1.8 h.", "Together these used 37 vCPU-hours.", "These runs were for 3 cuts of its faces together."]}}